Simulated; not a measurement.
{"formula": "Fe2RhO", "space_group": "P3m1", "property": "magnetocrystalline anisotropy and orbital moments", "method": {"name": "r²SCAN with spin–orbit coupling, in the projected form, by second variation, summed by tetrahedra", "program": "dft", "known_error": "On 20 ferromagnetic metals in our tests, given their measured structures and orders, it had the measured easy direction for 16 and the anisotropy constant within a factor of two for 10, but another order can reverse its sign. r²SCAN has no unique form for spins that can tilt. On 60 random magnets with small cells, in the DFT code but with smearing, older PAW data and coarser k-meshes, the spin–orbit part in its multicollinear form, which we trust less, differed from the projected form's by a median of 21%, and had the other sign for 6. In the projected form, second variation came within 10% of self-consistent runs for 56 of the 58 of those that had both."}, "notes": ["These values belong to the calculated collinear order, which may well not be the real one, and another order would have others.", "The anisotropy is for 0 K, and includes the dipolar energy. We haven't tested the orbital moments against measurements.", "The remaining notes are on the crystal's structure and ground state.", "r²SCAN can give a metal moments that are too large, or that the real one lacks, and can choose the wrong order."], "caution": "The crystal's structure or ground state is in some doubt; see the notes after the results.", "structure": {"cell": {"a": 2.822, "c": 7.063}, "sites": [["Fe", "1a", 0, 0, 0], ["Fe", "1b", "1/3", "2/3", 0.426], ["Rh", "1c", "2/3", "1/3", 0.7146], ["O", "1a", 0, 0, 0.2635]], "relaxed_in": "r²SCAN", "starting_structure": "a calculated one from the Open Quantum Materials Database"}, "values": {"anisotropy_constant_MJ_per_m3": -0.68, "anisotropy_energy_meV_per_magnetic_atom": -0.1, "easy_plane_at_right_angles_to": "c", "direction_is_clear_of_the_k_point_error": true, "orbital_moments_μB": {"spins along c": {"Fe1": 0.069, "Fe2": 0.044, "Rh": 0.056, "O": 0.002}, "spins along a": {"Fe1": 0.048, "Fe2": 0.045, "Rh": 0.064, "O": 0.0}}}, "ground_state": {"method": "r²SCAN", "program": "dft", "energy_above_hull_meV_per_atom": 229, "magnetic_order": "antiferromagnetic"}, "notes_on_the_results": {"notes": ["In the calculated order, spins are parallel out to 2.82 Å, and opposed in all of the Fe1–Fe2 pairs at 3.42 Å and in none at 4.37 Å. An element's sites are numbered as they come in the structure. The real crystal's pattern can be another.", "Spin–orbit coupling is added to the collinear state by second variation. In r²SCAN the spin moments within atomic spheres are Fe1 ±2.97, Fe2 ±3.38, Rh ±0.89, O ±0.17 μB. The magnetic atoms are taken to be those of Fe1 and Fe2.", "The spins lie in the plane at right angles to c. Along c they cost 0.104 meV per magnetic atom more, so K = −0.68 MJ/m³, to within about 0.07 from the k-points and how they are summed.", "In meV per magnetic atom, the energy along a less that along c is made of +0.114 from spin–orbit coupling in second variation with smearing, +0.023 from removing the smearing and −0.241 from the dipolar fields between the atoms (without a sample's shape). Half the change in each element's spin–orbit energy is Fe +0.069, Rh +0.041, O −0.005. That splits what two elements cause together equally between them, and would add up to the first part if second order were exact.", "Orbital moments are means over a site's atoms, projected on orthogonalised (Löwdin) atomic orbitals, in second variation, and positive where parallel to the atom's spin.", "The dipolar part is summed over the spin density of the run without spin–orbit coupling. It leaves out each atom's field on itself, taking an atom to be all the points that lie nearest to it. With touching spheres as the atoms, it would be −0.239 meV per magnetic atom, in place of −0.241.", "In its projected form, r²SCAN sees the spin density only along the direction that is being tested, so a tilt of the spins away from that direction has no exchange field.", "The finest k-mesh has 11,907 points. The directions' energies are summed on it by tetrahedra, which have no smearing but converge more slowly with the k-mesh. The density, the spin and orbital moments and the elements' shares have a Gaussian smearing of 0.1 eV. The PAW data and the cutoff, of 594 eV, are the defaults of the DFT code.", "The remaining notes are on the crystal's structure and ground state.", "The ground state leaves out spin–orbit coupling, which is strong on Rh, and can change or remove the moments, and with them the order and any gap."]}, "run_times": {"this_property": ["r²SCAN single point (8 atoms, 441 k-points, spin-polarised): 27 s on 4 vCPUs (Intel Xeon).", "NumPy and SciPy, dipolar sum over the spin density: 3 s on 4 vCPUs (Intel Xeon).", "r²SCAN single point with force-theorem magnetic anisotropy, continued from the converged state, 2 runs (8 atoms, 441 k-points, spin-polarised): 7.0 min (3,528-point k-mesh for the non-self-consistent bands) and 18 min (11,907-point k-mesh for the non-self-consistent bands) on 4 vCPUs (Intel Xeon).", "Together these used 1.7 vCPU-hours."]}}